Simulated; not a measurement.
{"formula": "YBiCl6", "space_group": "C2", "property": "one free layer's structure and bands, and the energy to peel it off the crystal", "method": {"name": "r²SCAN+rVV10, with HSE06 for the gap that is marked so", "program": "dft", "known_error": "In our tests its exfoliation energies lay within the wide scatter of measurements for three crystals and 35% under the one measurement for a fourth, the gaps of 11 monolayers were on average a fifth narrower than tunnelling spectra give on a substrate (which itself narrows them), and the ionisation energies of three dichalcogenides were within 0.15 eV of the usual values on a substrate, so that with the narrow gaps their affinities came out 0.4 to 0.6 eV too large, while wide-gap BN's ionisation energy was 1.5 eV too small. Those tests were all without HSE06."}, "notes": ["Here k is in the reciprocal vectors of the layer's cell.", "The layer's other figures leave out spin–orbit coupling.", "The shortest contact between the crystal's layers is Cl–Cl.", "The layer was relaxed with about 14 Å of vacuum between its images, keeping its symmetry, and wasn't tested for distortions or unstable vibrations. Its cell is converged to about 0.3% by its stress, with any steps made between relaxations in fixed cells.", "The space group and the ground state are the bulk crystal's, as are the sizes of the errors in the later notes, though their warnings about the method hold for the layer too.", "The remaining notes are on the crystal's structure and ground state.", "Without spin–orbit coupling, the gap in r²SCAN+rVV10 of a compound of Pb, Bi or Po can be far wider than the real one, as it is in PbTe and Bi₂Te₃.", "With spin–orbit coupling a gap in r²SCAN+rVV10 is usually too narrow, so it needn't be nearer the real one than the gap without."], "caution": "Some of these results are doubtful; see the notes after them.", "structure": {"free_layer": {"layer_group_in_its_standard_setting": "p312", "cell": {"a": 6.915, "b": 6.915, "gamma": 120.0}, "columns": ["element", "x", "y", "height_Å"], "atoms": [["Y", 0.3333, 0.6667, 0.0], ["Bi", 0.0, 0.0, 0.0], ["Cl", 0.0287, 0.687, -1.5], ["Cl", 0.313, 0.3417, -1.5], ["Cl", 0.6583, 0.9713, -1.5], ["Cl", 0.0287, 0.3417, 1.5], ["Cl", 0.313, 0.9713, 1.5], ["Cl", 0.6583, 0.687, 1.5]], "relaxed_in": "r²SCAN+rVV10"}, "bulk_crystal": {"cell": {"a": 6.915, "b": 11.945, "c": 6.324, "beta": 111.17}, "sites": [["Y", "2a", 0, 0, 0], ["Bi", "2a", 0, 0.3324, 0], ["Cl", "4c", 0.2269, 0.1621, 0.2563], ["Cl", "4c", 0.2368, 0.9932, 0.7523], ["Cl", "4c", 0.2479, 0.3441, 0.7502]], "relaxed_in": "r²SCAN+rVV10", "starting_structure": "a calculated one from the Open Quantum Materials Database"}}, "values": {"exfoliation_energy_meV_per_Å2": 9.6, "exfoliation_energy_meV_per_atom": 49, "layer_band_gap_eV": 4.69, "layer_gap_is_direct": null, "layer_least_direct_gap_eV": 4.76, "layer_least_direct_gap_at": "a point near k = (0.17, 0.06)", "layer_band_gap_hse06_eV": 5.25, "layer_band_gap_with_spin_orbit_eV": 3.5, "layer_ionisation_energy_eV": 8.08, "layer_electron_affinity_eV": 3.39, "layer_magnetic_order": "none", "layer_thickness_between_outermost_nuclei_Å": 3.0, "layer_strain_when_freed_percent": {"least": 0.1, "greatest": 0.2}, "layer_spacing_in_the_crystal_Å": 5.9, "shortest_contact_between_layers_Å": 3.65}, "ground_state": {"method": "r²SCAN+rVV10", "program": "dft", "energy_above_hull_meV_per_atom": 26, "magnetic_order": "none"}, "notes_on_the_results": {"notes": ["The layer's gap comes out indirect, with its valence top at a point 0.5 of the way from Γ to K and its conduction bottom at Γ, but by under 0.1 eV, too little for the method to settle.", "In HSE06, by the DFT code, at the same positions and without spin–orbit coupling, the layer's gap is 5.25 eV, direct or nearly so. The crystal's gap in HSE06 is 5.06 eV.", "In the DFT code's r²SCAN+rVV10, the layer's gap is 3.50 eV with spin–orbit coupling and 4.69 eV without.", "The remaining notes are on the crystal's structure and ground state.", "Another structure of this formula, one from our own calculations in space group Amm2, lies 23 meV per atom below the crystal."]}, "run_times": {"this_property": ["r²SCAN+rVV10 single point, 12 runs (8 atoms): from 9 s to 30 s (both of those: 80 k-points) on 4 vCPUs (Intel Xeon), summing to 3.5 min.", "r²SCAN+rVV10 relaxation in a fixed cell, 4 runs (8 atoms, 16 k-points, cell with vacuum): from 6 s (4 steps) to 7 s (5 steps) on 16 vCPUs (AMD EPYC), summing to 26 s.", "r²SCAN+rVV10 single point with band energies, 4 runs (8 atoms, 16 k-points, cell with vacuum): from 9 s (bands at 72 k-points) to 22 s (bands at 29 k-points) on 16 vCPUs, summing to 52 s.", "HSE06 single point with band energies, 2 runs (8 atoms): 9 s (3×3×3 k-mesh, bands at 5 k-points) and 59 s (12 k-points, bands at 2 k-points, cell with vacuum) on 16 vCPUs.", "r²SCAN+rVV10+SOC single point with band energies, 2 runs (8 atoms, 12 k-points, cell with vacuum): 19 s (bands at 12 k-points) and 24 s (with a search for the band edges over many further k-points) on 16 vCPUs (Intel Xeon).", "Together these used 65 vCPU-minutes."]}}